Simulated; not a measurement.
{"formula": "Sr2InSbSe5", "space_group": "Cmc2_1", "property": "infrared spectrum", "method": {"name": "r²SCAN+rVV10, from the harmonic vibrations at Γ and the Born charges, with the response to a field in r²SCAN", "program": "dft", "known_error": "In our tests of r²SCAN on 200 measured infrared and Raman lines of 41 crystals, half of the frequencies were within 1.6% and nine in ten within 7%, soft ones worst, but no intensity was compared with a measurement."}, "notes": ["By symmetry, the optical modes are 9A2, seen in Raman spectra alone; and 17A1 + 8B1 + 17B2, seen in both Raman and infrared spectra.", "Only a few kinds of bond are examined in naming a mode's motion, so it may also stretch others.", "The lines are at their harmonic, transverse frequencies, and a negative one is imaginary. Stability away from Γ wasn't calculated. Intensities are areas, averaged over directions and for a mole of the formula as it's written. A relative one has the largest as 100, and is null where symmetry forbids the line. Brackets give the direction of the field that is absorbed. Only the main shares of the kinetic energy are given.", "The values leave out spin–orbit coupling.", "The remaining notes are on the crystal's structure and ground state.", "Without spin–orbit coupling, a narrow gap in r²SCAN+rVV10 of a compound of Sb, Te, Hg or Tl can be too wide as well as too narrow."], "caution": "Some of these results are doubtful; see the notes after them.", "structure": {"cell": {"a": 4.192, "b": 18.493, "c": 12.849}, "sites": [["Sr", "4a", 0, 0.1113, 0], ["Sr", "4a", 0, 0.1285, 0.3738], ["In", "4a", 0, 0.4405, 0.2381], ["Sb", "4a", 0, 0.2181, 0.6616], ["Se", "4a", 0, 0.0445, 0.621], ["Se", "4a", 0, 0.2807, 0.0143], ["Se", "4a", 0, 0.3099, 0.3237], ["Se", "4a", 0, 0.3593, 0.6838], ["Se", "4a", 0, 0.4949, 0.9125]], "relaxed_in": "r²SCAN+rVV10", "starting_structure": "a calculated one from the Alexandria database"}, "values": {"infrared_active_lines": 42, "strongest_line_cm-1": null, "its_intensity_km_per_mol": null, "total_intensity_km_per_mol": 2684, "highest_polar_longitudinal_frequency_cm-1": 248, "lines": [{"frequency_cm-1": -16, "symmetry": "B1 (∥ a)", "relative_intensity": 100, "raman_active": true, "kinetic_energy": "Se 52%, Sb 48%", "motion": "stretches Sb–Se"}, {"frequency_cm-1": 30, "symmetry": "A2", "relative_intensity": null, "raman_active": true, "kinetic_energy": "Sb 76%", "motion": "stretches Sb–Se"}, {"frequency_cm-1": 39, "symmetry": "A1 (∥ c)", "relative_intensity": 1, "raman_active": true, "kinetic_energy": "Se 48%, In 22%, Sb 20%"}, {"frequency_cm-1": 49, "symmetry": "A1 (∥ c)", "relative_intensity": 0, "raman_active": true, "kinetic_energy": "Se 44%, Sr 38%, In 17%"}, {"frequency_cm-1": 56, "symmetry": "A2", "relative_intensity": null, "raman_active": true, "kinetic_energy": "Se 51%, In 23%, Sr 21%"}, {"frequency_cm-1": 56, "symmetry": "B2 (∥ b)", "relative_intensity": 0, "raman_active": true, "kinetic_energy": "Sr 49%, Se 29%, Sb 18%"}, {"frequency_cm-1": 57, "symmetry": "B1 (∥ a)", "relative_intensity": 0, "raman_active": true, "kinetic_energy": "In 48%, Se 38%"}, {"frequency_cm-1": 60, "symmetry": "A1 (∥ c)", "relative_intensity": 2, "raman_active": true, "kinetic_energy": "Se 43%, Sr 24%, In 23%"}, {"frequency_cm-1": 61, "symmetry": "A2", "relative_intensity": null, "raman_active": true, "kinetic_energy": "Se 36%, Sr 31%, In 28%"}, {"frequency_cm-1": 63, "symmetry": "B1 (∥ a)", "relative_intensity": 0, "raman_active": true, "kinetic_energy": "Se 48%, Sb 28%, Sr 24%"}, {"frequency_cm-1": 66, "symmetry": "B2 (∥ b)", "relative_intensity": 0, "raman_active": true, "kinetic_energy": "Se 42%, Sb 26%, Sr 26%"}, {"frequency_cm-1": 68, "symmetry": "A1 (∥ c)", "relative_intensity": 15, "raman_active": true, "kinetic_energy": "Se 65%, Sr 24%"}, {"frequency_cm-1": 69, "symmetry": "B2 (∥ b)", "relative_intensity": 1, "raman_active": true, "kinetic_energy": "Se 52%, In 34%"}, {"frequency_cm-1": 69, "symmetry": "A2", "relative_intensity": null, "raman_active": true, "kinetic_energy": "Sr 45%, Se 41%"}, {"frequency_cm-1": 75, "symmetry": "A2", "relative_intensity": null, "raman_active": true, "kinetic_energy": "Se 78%, Sr 22%"}, {"frequency_cm-1": 78, "symmetry": "B2 (∥ b)", "relative_intensity": 5, "raman_active": true, "kinetic_energy": "Se 48%, Sr 25%, In 23%"}, {"frequency_cm-1": 82, "symmetry": "B2 (∥ b)", "relative_intensity": 2, "raman_active": true, "kinetic_energy": "Se 46%, Sr 27%, In 26%"}, {"frequency_cm-1": 82, "symmetry": "A1 (∥ c)", "relative_intensity": 2, "raman_active": true, "kinetic_energy": "Sr 39%, Se 26%, Sb 26%"}, {"frequency_cm-1": 89, "symmetry": "B1 (∥ a)", "relative_intensity": 0, "raman_active": true, "kinetic_energy": "Sr 91%"}, {"frequency_cm-1": 90, "symmetry": "A1 (∥ c)", "relative_intensity": 2, "raman_active": true, "kinetic_energy": "Se 68%, Sr 16%"}, {"frequency_cm-1": 93, "symmetry": "B2 (∥ b)", "relative_intensity": 0, "raman_active": true, "kinetic_energy": "Sr 42%, Se 29%, Sb 28%"}, {"frequency_cm-1": 103, "symmetry": "B1 (∥ a)", "relative_intensity": 0, "raman_active": true, "kinetic_energy": "Se 91%"}, {"frequency_cm-1": 104, "symmetry": "B2 (∥ b)", "relative_intensity": 13, "raman_active": true, "kinetic_energy": "Se 75%"}, {"frequency_cm-1": 106, "symmetry": "A1 (∥ c)", "relative_intensity": 4, "raman_active": true, "kinetic_energy": "Sr 65%, Se 29%"}, {"frequency_cm-1": 112, "symmetry": "B2 (∥ b)", "relative_intensity": 8, "raman_active": true, "kinetic_energy": "Se 61%, Sr 33%"}, {"frequency_cm-1": 117, "symmetry": "A2", "relative_intensity": null, "raman_active": true, "kinetic_energy": "Se 63%, Sr 35%"}, {"frequency_cm-1": 117, "symmetry": "A1 (∥ c)", "relative_intensity": 0, "raman_active": true, "kinetic_energy": "Sr 45%, Se 41%"}, {"frequency_cm-1": 119, "symmetry": "A2", "relative_intensity": null, "raman_active": true, "kinetic_energy": "Se 74%, Sr 24%"}, {"frequency_cm-1": 122, "symmetry": "A1 (∥ c)", "relative_intensity": 20, "raman_active": true, "kinetic_energy": "Se 66%, Sr 31%"}, {"frequency_cm-1": 122, "symmetry": "B2 (∥ b)", "relative_intensity": 4, "raman_active": true, "kinetic_energy": "Se 67%, Sr 30%"}, {"frequency_cm-1": 128, "symmetry": "B1 (∥ a)", "relative_intensity": 26, "raman_active": true, "kinetic_energy": "Se 59%, Sr 41%"}, {"frequency_cm-1": 131, "symmetry": "B2 (∥ b)", "relative_intensity": 2, "raman_active": true, "kinetic_energy": "Sr 57%, Se 37%"}, {"frequency_cm-1": 134, "symmetry": "A2", "relative_intensity": null, "raman_active": true, "kinetic_energy": "Se 80%, Sr 20%"}, {"frequency_cm-1": 135, "symmetry": "B1 (∥ a)", "relative_intensity": 16, "raman_active": true, "kinetic_energy": "Se 92%", "motion": "stretches Sb–Se"}, {"frequency_cm-1": 137, "symmetry": "A1 (∥ c)", "relative_intensity": 7, "raman_active": true, "kinetic_energy": "Se 70%, Sb 23%"}, {"frequency_cm-1": 140, "symmetry": "A1 (∥ c)", "relative_intensity": 0, "raman_active": true, "kinetic_energy": "Sr 56%, Se 40%"}, {"frequency_cm-1": 144, "symmetry": "B2 (∥ b)", "relative_intensity": 32, "raman_active": true, "kinetic_energy": "Se 60%, Sr 37%"}, {"frequency_cm-1": 150, "symmetry": "A1 (∥ c)", "relative_intensity": 2, "raman_active": true, "kinetic_energy": "Se 78%, Sr 15%"}, {"frequency_cm-1": 158, "symmetry": "B2 (∥ b)", "relative_intensity": 0, "raman_active": true, "kinetic_energy": "Se 67%, Sr 17%"}, {"frequency_cm-1": 161, "symmetry": "A1 (∥ c)", "relative_intensity": 9, "raman_active": true, "kinetic_energy": "Se 68%, Sb 31%", "motion": "stretches Sb–Se"}, {"frequency_cm-1": 163, "symmetry": "B2 (∥ b)", "relative_intensity": 4, "raman_active": true, "kinetic_energy": "Se 72%"}, {"frequency_cm-1": 174, "symmetry": "B2 (∥ b)", "relative_intensity": 3, "raman_active": true, "kinetic_energy": "Se 94%"}, {"frequency_cm-1": 178, "symmetry": "A1 (∥ c)", "relative_intensity": 0, "raman_active": true, "kinetic_energy": "Se 86%", "motion": "stretches In–Se"}, {"frequency_cm-1": 193, "symmetry": "A1 (∥ c)", "relative_intensity": 2, "raman_active": true, "kinetic_energy": "Se 67%, In 19%", "motion": "stretches In–Se"}, {"frequency_cm-1": 198, "symmetry": "B2 (∥ b)", "relative_intensity": 21, "raman_active": true, "kinetic_energy": "Se 62%, Sb 30%", "motion": "stretches Sb–Se"}, {"frequency_cm-1": 201, "symmetry": "B2 (∥ b)", "relative_intensity": 0, "raman_active": true, "kinetic_energy": "Se 56%, Sb 29%", "motion": "stretches Sb–Se"}, {"frequency_cm-1": 202, "symmetry": "A1 (∥ c)", "relative_intensity": 1, "raman_active": true, "kinetic_energy": "Se 60%, Sb 27%", "motion": "stretches Sb–Se"}, {"frequency_cm-1": 207, "symmetry": "A2", "relative_intensity": null, "raman_active": true, "kinetic_energy": "Se 66%, In 34%", "motion": "stretches In–Se"}, {"frequency_cm-1": 207, "symmetry": "B1 (∥ a)", "relative_intensity": 16, "raman_active": true, "kinetic_energy": "Se 64%, In 36%", "motion": "stretches In–Se"}, {"frequency_cm-1": 233, "symmetry": "A1 (∥ c)", "relative_intensity": 15, "raman_active": true, "kinetic_energy": "Se 50%, In 49%", "motion": "stretches In–Se"}, {"frequency_cm-1": 248, "symmetry": "B2 (∥ b)", "relative_intensity": 0, "raman_active": true, "kinetic_energy": "Se 53%, In 45%", "motion": "stretches In–Se"}]}, "ground_state": {"method": "r²SCAN+rVV10", "program": "dft", "energy_above_hull_meV_per_atom": 7, "magnetic_order": "none"}, "notes_on_the_results": {"notes": ["The mode at 16i cm⁻¹ would give the strongest line if its frequency were real.", "The Born charges, as means over directions and each element's atoms, are 2.78 for Sr, 2.79 for In, 4.54 for Sb and −2.58 for Se. A line's dipole needn't follow from the mean Born charges, since their principal values run from 2.20 to 3.30 for In, from 3.02 to 7.07 for Sb and from −4.91 to −1.30 for Se.", "The lowest vibration at Γ, at 16i cm⁻¹, is too near zero to tell whether the crystal would distort."]}, "run_times": {"this_property": ["r²SCAN+rVV10 finite-difference Γ-point phonons with their ground state (18 atoms, 40 k-points): 6.6 min on 16 vCPUs (Intel Xeon).", "r²SCAN DFPT permittivity and Born charges with their ground state (18 atoms, 40 k-points, further k-points of its own for the field's response): 2.9 min on 16 vCPUs (Intel Xeon).", "Together these used 2.5 vCPU-hours."]}}